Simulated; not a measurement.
{"formula": "SrMoO4", "space_group": "I4_1/a", "property": "point defect", "of": {"defect": "F on O's site"}, "method": {"name": "r²SCAN supercell at one k-point, searched from several starting structures in PBEsol, corrected for its size, and set against HSE06's band edges", "program": "VASP 6.6.1, with our DFT code for the band edges and the permittivity, our DFT code for the search for higher spins, and pydefect 0.10.1 for the correction", "known_error": "Twenty donors' levels were 0.15 eV from measured ones on average, but the seven deeper than 0.1 eV were 0.4 off and the worst 1.4; formation energies were 0.5 eV off for Schottky and Frenkel pairs, nearly all in halides, and a like calculation of neutral oxygen vacancies was 0.8 eV off. Those tests were made without one rule that is used here: a carrier that lies mostly on two atoms is counted as deep, however far they are from the defect."}, "notes": ["Charges from +1 to −1 were calculated, in a supercell of 60 atoms whose images lie 10.4 Å apart. There, at one mean-value k-point, away from Γ, VASP relaxed nine defect structures with PBEsol, and then, with r²SCAN, the best at each charge that the defect held. A relaxation stops, often at its first step in the second functional, once it is predicted to gain under 4 meV more in the first or 8 meV in the second, and that gain is counted. One that runs out of steps may have up to 50 meV left. The size correction (after Kumagai and Oba) uses a static permittivity of 7.9 to 9.9 by axis.", "The remaining notes are on the crystal's structure and ground state.", "In a wide-gap oxide of Ti, V, Nb, Ta, Mo or W, the gap in r²SCAN is typically 0 to 15% below the measured edge of absorption, by our tests."], "caution": "Some of these results are doubtful; see the notes after them.", "structure": {"origin_choice": 2, "cell": {"a": 5.411, "c": 11.984}, "sites": [["Sr", "4a", 0, 0.25, 0.125], ["Mo", "4b", 0, 0.25, 0.625], ["O", "16f", 0.1379, 0.0137, 0.7065]], "relaxed_in": "r²SCAN", "starting_structure": "a measured one from the Crystallography Open Database"}, "values": {"host_band_gap_eV": 5.25, "stable_charges": [1, 0], "further_charges_may_be_stable": true, "transition_levels": [{"charges": "+1/0", "above_valence_band_eV": 3.76, "below_conduction_band_eV": 1.49}], "formation_energy_with_fermi_level_at_valence_band_top_eV": {"+1": -2.31, "0": 1.45}, "formation_energy_with_fermi_level_in_mid_gap_eV": 0.32, "growth_for_these_energies": {"favours_the_defect": "most", "chemical_potentials_from_elements_at_0_K_eV": {"F": -3.34, "O": -2.12}, "in_equilibrium_with": ["solid SrF₂ from the Materials Project", "solid MoO₂ from the Materials Project"]}, "unpaired_electrons": {"+1": 0, "0": 1}, "capture_of_a_carrier": {"charge_before": 0, "captures": "hole", "zero_phonon_line_eV": 3.76, "relaxation_energy_eV": 1.04, "mean_phonon_energy_meV": 73, "huang_rhys_factor": null, "classical_barrier_to_nonradiative_capture_eV": 1.79, "emission_peak_if_radiative_eV": 2.72, "emission_width_at_300_K_eV": 0.69}}, "ground_state": {"method": "r²SCAN", "program": "our DFT code", "energy_above_hull_meV_per_atom": 0, "magnetic_order": "none"}, "notes_on_the_results": {"notes": ["Aligned by the mean electrostatic potential, HSE06's valence-band top lies 0.71 eV below r²SCAN's, and its conduction-band bottom 0.38 eV above r²SCAN's, whose gap is 4.15 eV with the supercell's settings. Unless it is said below, a deep level stays put while those edges move, so its depth changes by that edge's shift.", "At a charge of +1, it has 1 Mo at 1.94 Å and 2 Sr at 2.59 Å, where O had 1 Mo at 1.77 Å and 2 Sr at 2.58 to 2.61 Å. At a charge of 0, with one unpaired electron and 80% of the atoms' spin on one Mo, it has 1 Mo at 2.05 Å and 2 Sr at 2.63 to 2.70 Å, where O had 1 Mo at 1.77 Å and 2 Sr at 2.58 to 2.61 Å. At a charge of −1, with two unpaired electrons and 84% of the atoms' spin on two Mo, it has 1 Mo at 2.14 Å and 2 Sr at 2.58 to 2.64 Å, where O had 1 Mo at 1.77 Å and 2 Sr at 2.58 to 2.61 Å.", "Where a closed shell's last filled and first empty orbitals lay close in energy and were at least partly localised, our DFT code relaxed it in r²SCAN both without spin and as a triplet. For the charge of −1, where they lay 0.23 eV apart, the triplet was then relaxed in VASP too, and there it lies 0.40 eV lower than the closed shell, and so takes its place. No state with opposed spins and no net moment was sought.", "At a charge of 0 the defect can capture a hole from the valence-band top, which frees 3.76 eV. The atoms then move, by 7.3 amu^½ Å in mass-weighted distance, and give 1.04 eV to phonons, so the emission peaks at 2.72 eV. Of that relaxation, 0.27 eV is the correction for the cell's size, mostly for the ions' polarisation beyond it. The motion and its forces are only those within the cell. By the forces that set off that motion, the phonons' mean energy is 73 meV, and so the Huang–Rhys factor is 14. That makes the band 0.65 eV wide at half its height in the cold, and 0.69 eV at 300 K. The two states' parabolas cross 1.8 eV up, which is the classical barrier to capture without light. Any error in HSE06's gap passes into these energies. Stiff modes rule the phonons' mean energy, and far softer ones the atoms' motion, so that Huang–Rhys factor can't be trusted. The hole is taken from its band's edge, though by this method it first traps itself in this crystal, by 0.53 eV, which would lower the zero-phonon line by as much. In our tests in GaN, this method's emission peaks were 0.15 to 0.9 eV too low.", "For the charge of −1, one electron has 71% of its orbital on two atoms, led by one of the host's Mo atoms 5.0 Å from the defect. So it is counted as deep, and isn't moved with the conduction-band bottom. Its level is fairly near that band, though, and it may really follow part of that move.", "At a charge of −1, but for the move of the conduction-band bottom to HSE06's, electrons are bound hardly more deeply than in the perfect crystal, if at all, and may lie on the host. So that charge isn't counted. Whether a charge more negative than 0 is stable isn't known, since that turns on an energy that this method can't give.", "These numbers aren't settled, and are only for information. With the Fermi level at the valence-band top, the formation energy came out at 6.24 eV at a charge of −1. Counted from the valence-band top, the runs put the level (0/−1) at 4.79 eV.", "F₂ and O₂ are taken as no richer than at 1000 K and 1 bar, and all else is at 0 K. With the Fermi level less than 2.31 eV above the valence-band top its energy is below zero, so it would form until it had pushed the Fermi level back.", "Each charge's spin was chosen in PBEsol, unless a triplet was run as above, and at a k-point that splits degenerate levels, so a higher one may be the true one. Only the nearest neighbours are listed, so longer bonds may be left out. In such a compound of Mo, HSE06's gap may be too wide as well as too narrow, and the levels' depths err with it. The edges' error also passes into the formation energies of charged states, and of those with a shallow or localised carrier.", "The remaining notes are on the crystal's structure and ground state.", "Learned potentials relaxed some other structures of this formula and put them higher, and DFT didn't calculate them, so one may still be lower."]}, "run_times": {"this_property": ["Our DFT code, r²SCAN single point (12 atoms, 75 k-points): 3 s on 4 vCPUs (AMD EPYC).", "Our DFT code, HSE06 single point with band energies (12 atoms, 32 k-points, bands at 1 k-point): 15 s on 16 vCPUs (AMD EPYC).", "Our DFT code, r²SCAN single point with band energies (12 atoms, 128 k-points, bands at 4 k-points): 11 s on 4 vCPUs (AMD EPYC).", "Our DFT code, r²SCAN DFPT Γ-point phonons, permittivity and Born charges with their ground state (12 atoms, 75 k-points, 75-point k-mesh for the density and further k-points of its own for the field's response): 11 s on 16 vCPUs (AMD EPYC).", "pydefect, finite-size charge corrections, 12 runs: 2 to 4 s each on 4 vCPUs, summing to 27 s.", "Our DFT code, r²SCAN relaxation of a supercell's atoms, to compare its spins, 2 runs (60 atoms, 1 k-point): 37 s (1 step) and 4.0 min (spin-polarised, 5 steps) on 4 vCPUs (Intel Xeon).", "Its runs, timed or not, include those on the perfect crystal, and any on an element, but not those behind its hull of competing phases."]}}